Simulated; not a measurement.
{"film": "borophosphosilicate glass with three B and two P to 14 Si", "guest": "Cr", "charge": "+1", "method": "Plane-wave PAW DFT in our DFT code, at Γ, in fixed periodic cells with one added atom of the guest. Many starts were proposed by a learned potential, and r²SCAN found every structure here, with a cutoff of 330 eV, coarse grids and a held total spin. Energies are single points at those structures, with a free spin and the program's search for lower electronic states, in r²SCAN, r²SCAN+rVV10 and PBEsol at 570 eV, and in HSE06 and DD-PBE0 at 510 eV. (The cutoffs are smooth, and the program's warnings quote their upper ends, 10% higher.) Another method may prefer another site, spin or path than r²SCAN's. DD-PBE0 is PBE0 with 1/ε∞ of exact exchange, here 0.46. A full shell with a wide gap was tested for a magnetic state only in r²SCAN. There is no spin–orbit coupling, and no thermal or zero-point term. A cell's highest filled and lowest empty Kohn–Sham levels are given where they lie at the guest, shifted for its images, which can put them outside the gap.", "cells": "The film is modelled by 5 periodic cells, with no surface, which were chosen from 12 for a low energy and a wide gap. Each was built from chosen groups, with no dangling bond, by Wooten, Winer and Weaire's bond switching on our own rough springs, at a chosen 2.18 g/cm³, so its chemistry is assumed, and a deposited film has more defects. The learned potential PET-MAD-S 1.6 then relaxed each, with or without a brief anneal, and kept whichever of 40 or more local disturbances lowered it, and r²SCAN+rVV10 relaxed it to zero stress. This record uses 2 of them.", "check_against_measurements": "This film and charge haven't been checked. In the method's main check, which it missed, singly charged ions' barriers in SiO₂ and As₂Se₃ were about a quarter too low. Six looser comparisons were from 56% too low to 31% too high, and four disputed or doubtful measurements were missed by factors of 2 to 9.", "known_errors": "Cells' barriers scatter by a median 21% of their mean. A missed chain leaves a barrier too high, and a missed site too low. Searched twice as hard from another seed, 11 barriers under 2.8 eV moved by a mean of 7% (37% at worst). Higher ones are usually too high: 11 moved by a mean of 12% (39% at worst), mostly downwards. The RPA, at r²SCAN's structures, differed from 113 full shells' barriers by a mean of 4%, and VASP's r²SCAN from 14 barriers by 1%. In cells four times as large, 9 barriers at charge +1 moved by a mean of 1.4%, and 3 other saddles weren't found again. Real films have rarer and deeper traps, and other defects, than a few small cells do.", "film_alone": {"atoms_in_a_cell": {"Si": 28, "B": 6, "P": 4, "O": 75}, "density_g_per_cm3": 2.26, "r²SCAN_permittivity_at_Γ_as_a_median_of_three_cells": {"static": 3.95, "optical": 2.19}, "gap_at_Γ_eV": {"r²SCAN": 5.89, "r²SCAN+rVV10": 5.76, "PBEsol": 5.25, "HSE06": 7.01, "DD-PBE0": 9.91}}, "definitions": "A cell's barrier is the highest top on the lowest chain of hops found that takes the guest from its lowest site to a site at least 10 Å away, and counts from the lowest site. The search, in r²SCAN, pulled the guest from the low sites in many directions, ran elastic bands between some of them, converged the saddles that mattered, and relaxed to both sides of each. The other methods were run only at the first site and r²SCAN's one or two highest tops, so they can miss their own highest. It's that atom's own barrier, with no field and no other defect. The charge is the whole cell's, and the barrier has no correction for its images. The film's strain energy is that of its atoms as they stand, with the guest taken away, over the untouched film. Its lasting change compares the last site with the first, each emptied and relaxed. Two of the film's atoms count as bonded up to 0.33 Å over their covalent radii's sum, unless both are Si, Ge, B or P and they share two or more N, O or C neighbours. A bond is listed as broken or made only if their distance also changes by over 0.5 Å, and a metal's contacts with metals, Si or Ge aren't listed.", "this_charge's_mean_energy_over_the_stablest_at_mid-gap_eV": {"r²SCAN": 0.0, "HSE06": 0.0}, "mean_barrier_eV": {"r²SCAN": 1.67, "r²SCAN+rVV10": 1.67, "PBEsol": 1.65, "HSE06": 1.64, "DD-PBE0": 1.77}, "methods_spread_percent_of_r²SCAN's": 8, "methods_agree_on_the_cells'_order": true, "rates": {"about": "log₁₀ of the rate a second of such a move, from each method's mean barrier, with an assumed prefactor of 10¹³ a second, no field, and the film and the charge unchanged. An error of 0.2 eV is 1.5 powers of ten at 400 °C.", "100 °C": {"r²SCAN": -9.6, "r²SCAN+rVV10": -9.6, "PBEsol": -9.3, "HSE06": -9.1, "DD-PBE0": -10.9, "r²SCAN's_slowest_and_fastest_cells": [-11.9, -7.2]}, "400 °C": {"r²SCAN": 0.5, "r²SCAN+rVV10": 0.5, "PBEsol": 0.6, "HSE06": 0.7, "DD-PBE0": -0.3, "r²SCAN's_slowest_and_fastest_cells": [-0.8, 1.8]}}, "by_cell": {"cell 1": {"search": "116 pulls and 9 bands met 49 sites and 11 converged saddles, in 6,742 force calls, of which the last 4,110 gained little or nothing.", "barrier_eV": {"r²SCAN": 1.85, "r²SCAN+rVV10": 1.86, "PBEsol": 1.82, "HSE06": 1.77, "DD-PBE0": 1.93}, "r²SCAN": {"lowest_site": {"film's_bonds_changed": "none", "neighbours_Å": "O 2.02, O 2.04, O 2.59", "guest's_Bader_charge_e": 0.95, "cell's_moment_μB": 5.0, "guest's_Hirshfeld_moment_μB": 4.55, "highest_filled_level": {"over_the_film's_valence_edge_eV": 3.03, "share_on_the_guest": 0.8}, "film's_strain_energy_eV": 0.33, "atoms_within_3.6_Å_of_the_guest_xyz": "O -0.48 1.32 -1.45; O 0.43 -1.71 1.01; O -1.82 -1.54 -1.02; O 2.90 0.94 -0.22; O 0.40 -1.94 -2.39; Si -1.19 -1.77 -2.51; O 2.68 -1.48 -1.31; P 0.26 -3.18 0.98; O 0.71 1.71 2.95; P -0.97 2.43 -2.29; Si -2.39 -2.69 -0.02"}, "highest_top": {"distance_from_the_lowest_site_Å": 4.6, "film's_bonds_changed_since_then": "none", "neighbours_Å": "O 2.17, O 2.59", "guest's_Bader_charge_e": 0.94, "cell's_moment_μB": 5.0, "guest's_Hirshfeld_moment_μB": 4.71, "highest_filled_level": {"over_the_film's_valence_edge_eV": 2.37, "share_on_the_guest": 0.87}, "lowest_empty_level": {"over_the_film's_valence_edge_eV": 3.87, "share_on_the_guest": 0.56}, "film's_strain_energy_eV": 0.89, "atoms_within_3.6_Å_of_the_guest_xyz": "O -1.84 -0.67 0.93; O -0.06 1.04 2.37; O -1.31 -0.16 -2.58; P -2.90 0.37 0.81; O 1.97 2.05 -1.27; O -2.96 0.84 -0.68; O 2.38 -2.06 -1.17; O 0.35 -3.32 -0.42; O -2.53 1.63 1.67; Si 1.11 0.32 3.27; Si -2.87 -0.04 -2.09"}, "hops": [{"top_eV": 1.54, "neighbours_at_the_top_Å": "O 2.00, O 2.52, O 2.57, O 2.58", "next_site_eV": 1.27, "neighbours_there_Å": "O 2.00, O 2.13", "guest_moves_Å": 3.2, "film's_largest_move_Å": 0.6}, {"top_eV": 1.85, "neighbours_at_the_top_Å": "O 2.17, O 2.59", "next_site_eV": 0.7, "neighbours_there_Å": "O 1.99, O 2.18, O 2.54", "guest_moves_Å": 4.0, "film's_largest_move_Å": 0.5, "lesser_sites_passed": 1}, {"top_eV": 1.58, "neighbours_at_the_top_Å": "O 2.09, O 2.10, O 2.29", "next_site_eV": 1.01, "neighbours_there_Å": "O 2.01, O 2.18, O 2.29", "guest_moves_Å": 4.5, "film's_largest_move_Å": 1.2, "lesser_sites_passed": 2}], "film's_bonds_changed_at_the_end": "none", "lasting_change_in_the_film_eV": 0.0}}, "cell 2": {"search": "219 pulls and 3 bands met 61 sites and 12 converged saddles, in 8,863 force calls, of which the last 3,663 gained little or nothing.", "barrier_eV": {"r²SCAN": 1.5, "r²SCAN+rVV10": 1.48, "PBEsol": 1.49, "HSE06": 1.51, "DD-PBE0": 1.6}, "r²SCAN": {"lowest_site": {"film's_bonds_changed": "none", "neighbours_Å": "O 2.07, O 2.20, O 2.24", "guest's_Bader_charge_e": 0.95, "cell's_moment_μB": 5.0, "guest's_Hirshfeld_moment_μB": 4.51, "highest_filled_level": {"over_the_film's_valence_edge_eV": 3.31, "share_on_the_guest": 0.82}, "film's_strain_energy_eV": 0.44, "atoms_within_3.6_Å_of_the_guest_xyz": "O 0.67 1.88 -0.53; O 0.16 -1.23 -1.81; O -1.51 -1.33 1.00; Si -2.69 -0.16 1.11; P 1.44 2.03 -1.78; O -3.02 0.32 -0.38; O 0.06 0.32 3.08; O 2.34 0.76 -1.95; O -2.23 1.03 2.08; O -1.78 1.10 -2.56; Si -1.88 -2.88 0.59; O 1.71 -1.69 2.61; Si -1.02 1.53 3.04; Si -2.89 1.50 -1.46; P 0.89 -2.08 -2.77"}, "highest_top": {"distance_from_the_lowest_site_Å": 5.2, "film's_bonds_changed_since_then": "none", "neighbours_Å": "O 2.25, O 2.42, O 2.44, O 2.54", "guest's_Bader_charge_e": 0.94, "cell's_moment_μB": 5.0, "guest's_Hirshfeld_moment_μB": 4.57, "highest_filled_level": {"over_the_film's_valence_edge_eV": 2.46, "share_on_the_guest": 0.87}, "film's_strain_energy_eV": 0.46, "atoms_within_3.6_Å_of_the_guest_xyz": "O -1.71 0.98 1.07; O 1.50 -1.90 -0.10; O 1.58 1.83 -0.36; O -0.50 -1.71 -1.81; O -1.41 -1.30 2.14; Si 0.25 -2.76 -0.81; Si -1.89 2.43 0.30; O 1.94 0.43 -2.37; Si 1.08 2.81 0.82; O 1.25 1.96 2.19; O -0.46 3.17 0.51; Si -2.35 0.01 2.26; O -2.15 2.12 -1.26; O -0.80 -3.17 0.33; P 2.41 -2.08 1.23; Si 2.69 1.61 -1.53; O 1.62 -2.02 2.44"}, "hops": [{"top_eV": 0.83, "top_is": "the highest point of a pull or a band, as no saddle converged", "neighbours_at_the_top_Å": "O 2.09, O 2.18, O 2.23, O 2.60", "next_site_eV": 0.56, "neighbours_there_Å": "O 2.03, O 2.14, O 2.47", "guest_moves_Å": 4.0, "film's_largest_move_Å": 0.3, "lesser_sites_passed": 3}, {"top_eV": 1.5, "neighbours_at_the_top_Å": "O 2.25, O 2.42, O 2.44, O 2.54", "next_site_eV": 1.07, "neighbours_there_Å": "O 2.07, O 2.11", "guest_moves_Å": 4.3, "film's_largest_move_Å": 0.4}, {"top_eV": 1.47, "neighbours_at_the_top_Å": "O 2.17, O 2.37, O 2.38", "next_site_eV": 1.14, "neighbours_there_Å": "O 2.25, O 2.27", "guest_moves_Å": 4.5, "film's_largest_move_Å": 0.3, "lesser_sites_passed": 2}], "film's_bonds_changed_at_the_end": "none", "lasting_change_in_the_film_eV": 0.0}}}, "run_times": ["further relaxations at one charge, in r²SCAN at the searches' cutoff, in our DFT code, 2 runs (114 atoms): 216 to 260 s each on one H100.", "a stretch of the search for hops, in r²SCAN at the searches' cutoff, in our DFT code, 2 runs (114 atoms): 1,372 to 1,741 s each on one H100.", "bands that could complete a lower chain, in r²SCAN at the searches' cutoff, in our DFT code (114 atoms): 30 s on one H100.", "single points in r²SCAN, with the search for lower states, in our DFT code, 4 runs (113 to 114 atoms): 137 to 662 s each on 8 vCPUs (AMD EPYC 9755).", "single points in r²SCAN, then r²SCAN+rVV10, then PBEsol, with the search for lower states, in our DFT code, 5 runs (114 atoms): 214 to 396 s each on 8 vCPUs (AMD EPYC 9755).", "single points in HSE06, then DD-PBE0, with the search for lower states, in our DFT code, 5 runs (114 atoms): 31 to 42 s each on one H100.", "relaxations of the film with the guest taken out, in r²SCAN at the searches' cutoff, in our DFT code, 2 runs (113 atoms): 207 to 360 s each on 4 vCPUs (AMD EPYC 9755)."]}